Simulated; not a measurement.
{"formula": "Mg5ZnN4", "space_group": "Pmmn", "property": "refractive index and optical absorption", "method": {"name": "r²SCAN by independent particles, moved to HSE06's gap, without excitons, local fields, phonons or spin–orbit coupling", "program": "dft", "known_error": "In our tests on 54 crystals with direct gaps over 1.2 eV, it missed the refractive index measured below the gap by 3% on average, while Abbe numbers were about a quarter too high, and absorption near the edge was often only half the measured."}, "notes": ["The onsets share the error of HSE06's gap. In our tests on 150 semiconductors to which it gave 1 to 4 eV, HSE06 missed the measured gap by 0.3 eV on average, and was up to about 1 eV too narrow in ionic ones.", "The remaining notes are on the crystal's structure and ground state.", "The gap in r²SCAN is typically 20 to 30% too narrow, by our tests."], "structure": {"origin_choice": 2, "cell": {"a": 6.704, "b": 7.053, "c": 5.134}, "sites": [["Mg", "2a", 0.25, 0.25, 0.2218], ["Mg", "8g", 0.0025, 0.0497, 0.7488], ["Zn", "2b", 0.25, 0.75, 0.7751], ["N", "4e", 0.25, 0.0013, 0.0022], ["N", "4f", 0.0007, 0.25, 0.4514]], "relaxed_in": "r²SCAN", "starting_structure": "a calculated one from the Alexandria database"}, "values": {"refractive_index_at_long_wavelengths": 2.21, "electronic_permittivity": 4.87, "refractive_index_at_589_nm": 2.39, "refractive_index_at_589_nm_by_polarisation": {"along a": 2.41, "along b": 2.43, "along c": 2.32}, "birefringence_at_long_wavelengths": 0.092, "birefringence_at_589_nm": 0.113, "abbe_number": null, "onset_of_direct_absorption_at_1_per_μm_eV": 2.25, "onset_above_band_gap_eV": 0.2, "onset_of_direct_absorption_at_10_per_μm_eV": 3.38, "direct_absorption_at_589_nm_per_μm": 0, "efficiency_of_an_ideal_solar_cell_0.5_μm_thick_by_direct_absorption_percent": 16.0}, "ground_state": {"method": "r²SCAN", "program": "dft", "energy_above_hull_meV_per_atom": 98, "magnetic_order": "none"}, "notes_on_the_results": {"notes": ["Every transition is moved up by 0.61 eV, which makes the least direct gap 2.13 eV, as in HSE06. The band gap in HSE06 is 2.05 eV, and without phonons nothing is absorbed between the two.", "The transition across r²SCAN's least direct gap, at Γ, is allowed: its Kane energy 2|p|²/m is 1.92 eV, as a mean over polarisations (5.8 along a, 0.00 along b and 0.00 along c).", "Some polarisation reaches 1 per μm at 2.14 eV, and at 2.50 eV all of them do, a spread of 0.35 eV. By axis, it is first reached at 2.14 eV along a, 2.45 eV along b and 2.50 eV along c.", "Up to 9 eV, the mean ε₂, smoothed, has a peak of 6.4 at 6.2 eV.", "The mean index rises by 0.1733 from 656 to 486 nm, for an Abbe number of 8.0, which doesn't count, since the crystal absorbs at or near those wavelengths.", "Sunlight (AM1.5G) offers 13.5 mA/cm² above the band gap of 2.05 eV, of which a film 500 nm thick on a mirror, with no reflection at its front, absorbs 9.9 by direct transitions. With only the radiative loss of a perfect absorber with that gap, a film's efficiency would be 16.0%."]}, "run_times": {"this_property": ["HSE06 single point (20 atoms, 64 k-points): 27 s on 16 vCPUs (AMD EPYC).", "r²SCAN single point with independent-particle optics, 2 runs (20 atoms, 72 k-points): 20 s (1 k-point for the optics, 28 empty bands) and 6.9 min (55 empty bands) on 4 vCPUs (Intel Xeon).", "Together these used 36 vCPU-minutes."]}}